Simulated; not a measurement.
{"formula": "AlTe", "space_group": "R3m", "property": "large polarons", "method": {"name": "r²SCAN+rVV10, by Fröhlich's model and Feynman's solution of it, from the band masses, the Born charges and the vibrations at Γ, with the response to a field in r²SCAN", "program": "dft", "known_error": "In our tests on six simple semiconductors and halides, the electrons' coupling lay within 20% of the value that follows from measurements in five (listed by Devreese, arXiv:cond-mat/0004497) and was half of it in CuCl (whose measured phonon we took from memory), and holes, edges of d or f bands and compounds of Pb, Bi or Po weren't tested."}, "notes": ["Spin–orbit coupling is left out. Where an edge is made of the levels of Te, other than s levels, it can change that carrier's mass severalfold, and the other values change with the mass.", "Masses are in electron masses, at the polar phonons' energy from each band edge, and α is the Fröhlich coupling. The model leaves out short-range forces, which can trap a carrier whatever its α.", "Here k is in the reciprocal vectors of the cell that is given.", "The remaining notes are on the crystal's structure and ground state.", "Without spin–orbit coupling, a narrow gap in r²SCAN+rVV10 of a compound of Sb, Te, Hg or Tl can be too wide as well as too narrow."], "caution": "Some of these results are doubtful; see the notes after them.", "structure": {"cell": {"a": 4.082, "c": 26.024}, "sites": [["Al", "3a", 0, 0, 0], ["Al", "3a", 0, 0, 0.0985], ["Te", "3a", 0, 0, 0.2847], ["Te", "3a", 0, 0, 0.4805]], "relaxed_in": "r²SCAN+rVV10", "starting_structure": "a calculated one from the Alexandria database"}, "values": {"electron_frohlich_coupling": 0.288, "electron_polaron_binding_meV": 10, "electron_polaron_mass_m_e": 0.37, "hole_frohlich_coupling": 0.35, "hole_polaron_binding_meV": 13, "hole_polaron_mass_m_e": 0.42, "mean_longitudinal_polar_phonon_meV": 36}, "ground_state": {"method": "r²SCAN+rVV10", "program": "dft", "energy_above_hull_meV_per_atom": 2, "magnetic_order": "none"}, "notes_on_the_results": {"notes": ["ε∞ is 7.14 and ε₀ is 8.58, and 1/ε∞ − 1/ε₀, as a mean over directions, is 0.0224. The longitudinal polar modes that screen most lie at about 36 meV.", "Electrons, at the zone-boundary point k = (0.5, 0, 0.5): the conductivity mass is 0.35, and α uses ⟨√m⟩² = 0.43. Summed over the polar modes, α is 0.29, and with a mean phonon of 36 meV the length √(ħ/2mω) is 15.7 Å. The polaron is bound by 10.3 meV, and its mass is 0.37. With the band's anisotropy, the coupling is taken to add to the polaron's mass as α = 0.37 would in a round band. By direction and band, the masses run from about 0.18 to 2.2 or more, so one mass stands for them only roughly. Another valley at the zone-boundary point k = (0, 0.5, 1), 0.12 eV further from the gap, is left out.", "Holes, at the zone-boundary point k = (0, 0, 1.5): the conductivity mass is 0.39, and α uses ⟨√m⟩² = 0.57. Summed over the polar modes, α is 0.35, and with a mean phonon of 36 meV the length √(ħ/2mω) is 13.7 Å. The polaron is bound by 12.6 meV, and its mass is 0.42. With the band's anisotropy, the coupling is taken to add to the polaron's mass as α = 0.49 would in a round band. By direction and band, the masses run from about 0.15 to 1.5 or more, so one mass stands for them only roughly.", "With so narrow a calculated gap, ε∞ and a light band's mass can be far off, and the polarons' values with them."]}, "run_times": {"this_property": ["r²SCAN+rVV10 finite-difference Γ-point phonons with their ground state (4 atoms, 121 k-points): 18 s on 16 vCPUs (Intel Xeon).", "r²SCAN DFPT permittivity and Born charges with their ground state (4 atoms, 121 k-points, 512-point k-mesh for the density and further k-points of its own for the field's response): 50 s on 4 vCPUs (Intel Xeon).", "r²SCAN+rVV10 single point with band energies, 5 runs (4 atoms, 100 k-points): from 5 s (bands at 13 k-points) to 13 s (bands at 98 k-points) on 4 vCPUs (Intel Xeon), summing to 41 s.", "Together these used 11 vCPU-minutes."]}}